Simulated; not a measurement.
{"formula": "RhPt6Zn", "space_group": "P4/mmm", "property": "electric field gradients and quadrupole couplings", "method": {"name": "r²SCAN", "program": "dft", "known_error": "These runs use the DFT code's usual PAW data, as the ground state did."}, "notes": ["The gradients are for atoms at rest. Vzz is the tensor's principal value of largest size. A coupling is the size of eQVzz/h, for the isotope's tabulated quadrupole moment Q (Stone, IAEA, INDC(NDS)-0833, 2021). A site's number counts its element's sites in the structure's order.", "Spin–orbit coupling is left out, which can move the gradients at and beside Pt. In our tests it moved some heavy elements' by next to nothing, and Bi's in Bi₂Se₃ by over half.", "The gradients are those of the magnetic state, whose order, uneven filling of the orbitals or slight distortion can give a site a gradient or an asymmetry that the structure's symmetry forbids. Where it makes a site's atoms differ, the largest is given. An NQR line leaves out the hyperfine field of that order, which would split it.", "The remaining notes are on the crystal's structure and ground state.", "The magnetic orders were compared without spin–orbit coupling, which is strong on Rh, and can change which is lowest.", "r²SCAN can give a metal moments that are too large, or that the real one lacks, and can choose the wrong order."], "caution": "Some of these results are doubtful; see the notes after them.", "structure": {"cell": {"a": 5.525, "c": 3.904}, "sites": [["Rh", "1a", 0, 0, 0], ["Pt", "2f", 0, 0.5, 0], ["Pt", "4k", 0.2505, 0.2505, 0.5], ["Zn", "1c", 0.5, 0.5, 0]], "relaxed_in": "r²SCAN", "starting_structure": "a calculated one from the Alexandria database"}, "values": {"sites": {"Rh": {"Vzz_1e21_V_per_m2": 4.4, "asymmetry": 0.0}, "Pt1": {"Vzz_1e21_V_per_m2": -2.98, "asymmetry": 0.64, "Vzz_axis": "along c"}, "Pt2": {"Vzz_1e21_V_per_m2": -3.02, "asymmetry": 0.27, "Vzz_axis": "at right angles to c"}, "Zn": {"Vzz_1e21_V_per_m2": -0.5, "asymmetry": 0.0, "isotope": "67Zn", "quadrupole_coupling_size_MHz": 1.49, "highest_NQR_line_MHz": 0.447}}}, "ground_state": {"method": "r²SCAN", "program": "dft", "energy_above_hull_meV_per_atom": 21, "magnetic_order": "ferromagnetic"}, "notes_on_the_results": {"notes": ["By Löwdin's projections in the DFT code, Pt1's d orbitals hold 8.99 electrons, and dxy + dx²−y² − (dxz + dyz)/2 − dz² is +0.07, with z along the axis of Vzz; Pt2's d orbitals hold 9.00 electrons, and dxy + dx²−y² − (dxz + dyz)/2 − dz² is +0.07, with z along the axis of Vzz. These counts move charge from anions to cations, so they compare only between sites with like neighbours, and to about 0.03 electron. A positive imbalance makes Vzz more positive, but uneven p orbitals, which aren't counted, often outweigh it.", "The gradient at Pt1 and Pt2 is what is left of large parts that cancel.", "At Rh and Zn, a coarser mesh of k-points may change the gradient by up to a quarter, or by 0.04 × 10²¹ V/m² where it is small.", "We haven't compared a gradient at Pt1 and Pt2 with measurement, so the known error doesn't cover it."]}, "run_times": {"this_property": ["r²SCAN single point with electric field gradients (8 atoms, 3,328 k-points, spin-polarised): 72 s on 16 vCPUs (Intel Xeon).", "r²SCAN single point with electric field gradients on a coarser k-mesh as a check (8 atoms, 1,568 k-points, spin-polarised): 3.8 min on 4 vCPUs (Intel Xeon).", "r²SCAN single point (8 atoms, 784 k-points, spin-polarised): 2.2 min on 4 vCPUs (Intel Xeon).", "Together these used 43 vCPU-minutes."]}}